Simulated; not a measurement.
{"formula": "Y6CoS4", "space_group": "Cmcm", "property": "relaxed structure and formation energy", "method": {"name": "r²SCAN", "program": "dft", "known_error": "On magnetic metals in our tests, it missed measured formation enthalpies by 0.08 eV per atom and volumes by 2% on average. Its competing phases and elements may have used any of our builds. Put on one zero, their energies agreed within 0.13 meV per atom in nine of ten, but about one magnetic run in fifty ended in another state."}, "notes": ["A learned potential took the relaxation's first steps, and DFT finished it. No distortion of lower symmetry was looked for, except any that an order of spins or orbitals brings, so the crystal may be unstable against one.", "The hull is built from a list of measured and predicted phases of these elements, in the same method. Most of those were relaxed by a learned potential and then loosely by DFT, which in a few left the potential's cell as it was.", "In our tests the cohesive energies of 22 transition metals missed by 0.4 eV per atom on average, and a compound carries its elements' errors in proportion.", "The states at the Fermi level are averaged over about 0.1 eV.", "A label such as Y1 counts that element's sites, in the structure's order.", "Our list of phases has no other structure of this formula, so none was compared.", "r²SCAN can give a metal moments that are too large, or that the real one lacks, and can choose the wrong order."], "caution": "Some of these results are doubtful; see the notes after them.", "values": {"formation_energy_eV_per_atom": -1.678, "energy_above_hull_meV_per_atom": 0, "cohesive_energy_eV_per_atom": 5.43, "band_gap_eV": 0.0, "states_at_fermi_level_per_eV_per_atom": 0.42, "unenhanced_sommerfeld_coefficient_mJ_per_K2_per_mol_of_atoms": 0.98, "density_g_per_cm3": 4.81, "volume_Å3_per_atom": 22.63, "magnetic_order": "ferromagnetic", "kind_of_order_is_decided_in_this_method": false, "net_moment_μB_per_formula_unit": 1.15, "dimensions_of_bonding": 3, "is_polar": false, "nearest_neighbours_Å": {"Y–S": 2.72, "Y–Co": 2.83}, "neighbours": {"Y1": "6 S (2 at 2.72 and 4 at 2.75 Å) [YS₆ octahedron]", "Y2": "2 S at 2.78 Å and 2 Co at 2.83 Å", "Y3": "5 S (2 at 2.73, 2 at 2.77 and 1 at 2.82 Å) and 1 Co at 3.50 Å [YS₅ square pyramid]", "Y4": "3 S at 2.80 Å, 2 Co at 2.92 Å and 1 Y at 3.35 Å", "Co": "8 Y (2 at 2.83, 4 at 2.92 and 2 at 3.50 Å)", "S1 and S2": "6 Y at 2.72 to 2.82 Å"}, "shortest_distances_of_other_pairs_Å": {"Co–Co": 3.84}, "lowest_mixture_of_other_formulas": [{"formula": "Y6S5", "space_group": "C2/m", "share_of_atoms": 0.6, "formation_energy_eV_per_atom": -2.068, "structure_is_from": "Alexandria"}, {"formula": "Y2CoS", "space_group": "Cmcm", "share_of_atoms": 0.364, "formation_energy_eV_per_atom": -1.203, "structure_is_from": "Alexandria"}, {"formula": "Y", "share_of_atoms": 0.036}], "energy_above_that_mixture_meV_per_atom": 0}, "structure": {"cell": {"a": 3.84, "b": 12.886, "c": 20.125}, "sites": [["Y", "4a", 0, 0, 0], ["Y", "4c", 0, 0.1719, 0.25], ["Y", "8f", 0, 0.2723, 0.5898], ["Y", "8f", 0, 0.4433, 0.1668], ["Co", "4c", 0, 0.8333, 0.25], ["S", "8f", 0, 0.0859, 0.1232], ["S", "8f", 0, 0.3598, 0.0384]], "relaxed_in": "r²SCAN", "before_relaxation": {"source": "a guess, made by putting other elements into another crystal's structure, and relaxing or resizing it with learned potentials", "space_group": "Cmcm", "cell": {"a": 3.815, "b": 12.875, "c": 20.128}, "sites": [["Y", "4a", 0, 0, 0], ["Y", "4c", 0, 0.1733, 0.25], ["Y", "8f", 0, 0.2727, 0.5889], ["Y", "8f", 0, 0.4422, 0.167], ["Co", "4c", 0, 0.8337, 0.25], ["S", "8f", 0, 0.0853, 0.1235], ["S", "8f", 0, 0.36, 0.0387]]}}, "notes_on_the_results": {"notes": ["Through its 2 to 6 S, each Y shares edges with 0 to 12 Y, and corners with 6 to 10 Y (Y–S–Y 84 to 179°). That count leaves out Co.", "The formation energy is relative to hcp Y (ferromagnetic in r²SCAN, unlike the real metal; the moments lower that metal by about 40 meV per Y atom), ferromagnetic fcc Co (lower in r²SCAN than its usual form) and orthorhombic S₈.", "The relaxed crystal is itself among the listed phases, one built by analogy with a form of Y₆ZnS₄.", "The magnetic order is undecided, since the lowest states are too close to rank with confidence."]}, "run_times": {"relaxation_and_ground_state": ["The learned potential PET-OMat, first guess at the structure, which DFT may not use (22 atoms): 11 s on 4 vCPUs (AMD EPYC).", "r²SCAN single point (22 atoms, 24 k-points, spin-polarised): 37 s on 4 vCPUs (AMD EPYC).", "r²SCAN single point, 18 runs: from 10 s (22 atoms, 90 k-points, light settings) to 2.6 min (88 atoms, 24 k-points, spin-polarised, light settings) on 16 vCPUs (AMD EPYC), summing to 16 min.", "r²SCAN relaxation (22 atoms, 80 k-points, spin-polarised, 5 steps): 55 s on 16 vCPUs (AMD EPYC).", "r²SCAN single point with band energies (22 atoms, 216 k-points, bands at 112 k-points, spin-polarised): 1.7 min on 16 vCPUs (AMD EPYC).", "Together these used 5.0 vCPU-hours."]}}